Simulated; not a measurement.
{"formula": "SrTiO3", "space_group": "Pm-3m", "property": "the elastic constants, and the bulk, shear and Young's moduli", "method": {"name": "small strains, starting from the crystal as relaxed in PBE+D3", "program": "our DFT code", "run_in": "PBE+D3", "as_run": ["Our DFT code strained the relaxed crystal, in PBE+D3."], "in_general": "The cell is strained slightly along each independent direction, its atoms are relaxed, and the elastic constants are read from the stresses, in the ground state's own method and magnetic order. The moduli are Hill's means for a dense polycrystal at 0 K. They say how a perfect crystal gives at first, and nothing of when it yields or breaks. Our DFT code, VASP or ABINIT gives the forces and stresses, and our own scripts fit the constants to them. Outside our DFT code they also relax the atoms, and they correct VASP's stress for its cutoff."}, "notes": ["Our DFT code strained the relaxed crystal, in PBE+D3."], "structure": {"cell": {"a": 3.91}, "sites": [["Sr", "1a", 0, 0, 0], ["Ti", "1b", 0.5, 0.5, 0.5], ["O", "3c", 0, 0.5, 0.5]], "relaxed_in": "PBE+D3", "starting_structure": "a measured one from the Crystallography Open Database"}, "values": {"bulk_modulus_in_GPa": 178, "shear_modulus_in_GPa": 115, "Young's_modulus_in_GPa": 284}, "notes_on_the_results": {"notes": ["Elastic constants in GPa (atoms relaxed under strains of about 1%): C₁₁ = 335, C₁₂ = 99.7, C₄₄ = 113.", "A polycrystal, by Hill's mean: bulk modulus 178 GPa, shear modulus 115 GPa, Young's modulus 284 GPa, Poisson's ratio 0.23."]}, "run_times": {"this_calculation": ["Our DFT code, PBE+D3 relaxation in a fixed cell for the elastic constants, 2 runs (5 atoms, 500 k-points, 1 step): 8 s each on 4 vCPUs (Intel Xeon)."]}}